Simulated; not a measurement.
{"formula": "Rb3YPu2O9", "space_group": "P3m1", "property": "refractive index and optical absorption", "method": {"name": "r²SCAN by independent particles, moved to HSE06's gap, without excitons, local fields, phonons or spin–orbit coupling", "program": "dft", "known_error": "We have no test on magnets, and in our tests on 54 other crystals with direct gaps over 1.2 eV, it missed the refractive index measured below the gap by 3% on average."}, "notes": ["Spin–orbit coupling, which is left out, splits a partly filled f shell, and may change the gap and this spectrum markedly.", "The onsets share the error of HSE06's gap. We have no test on such magnets, and in our tests on four magnetic dioxides of actinides HSE06 missed the measured gap by 0.3 eV on average.", "The remaining notes are on the crystal's structure and ground state.", "A partly filled 5f shell has several states in r²SCAN, and a calculation can end in one that is up to 0.1 eV per atom above the lowest, with another gap and another ranking of the magnetic orders. An order of the 5f electrons can distort a crystal far more here than it really does: in our tests it strained a cubic one by 3.5%.", "r²SCAN puts the filled 5f levels of plutonium too high and the empty ones too low, so the real gap may be much wider than r²SCAN's, as it was by 1.5 to 2 eV in our tests of three dioxides.", "With spin–orbit coupling a gap in r²SCAN is usually too narrow, so it needn't be nearer the real one than the gap without.", "r²SCAN can choose the wrong magnetic order, or give one to a crystal that really has none."], "caution": "Some of these results are doubtful; see the notes after them.", "structure": {"cell": {"a": 6.08, "c": 7.449}, "sites": [["Rb", "1a", 0, 0, 0], ["Rb", "1b", "1/3", "2/3", 0.3355], ["Rb", "1c", "2/3", "1/3", 0.664], ["Y", "1a", 0, 0, 0.4951], ["Pu", "1b", "1/3", "2/3", 0.8342], ["Pu", "1c", "2/3", "1/3", 0.1706], ["O", "3d", 0.1783, 0.8217, 0.6809], ["O", "3d", 0.4918, 0.5082, 0.991], ["O", "3d", 0.8269, 0.1731, 0.3247]], "relaxed_in": "r²SCAN", "starting_structure": "a calculated one from the Alexandria database"}, "values": {"refractive_index_at_long_wavelengths": 2.16, "electronic_permittivity": 4.66, "refractive_index_at_589_nm": 2.29, "refractive_index_at_589_nm_by_polarisation": {"across c": 2.29, "along c": 2.31}, "birefringence_at_long_wavelengths": 0.017, "birefringence_at_589_nm": 0.027, "abbe_number": null, "onset_of_direct_absorption_at_1_per_μm_eV": 2.81, "onset_above_band_gap_eV": 0.35, "onset_of_direct_absorption_at_10_per_μm_eV": 2.86, "direct_absorption_at_589_nm_per_μm": 0, "efficiency_of_an_ideal_solar_cell_0.5_μm_thick_by_direct_absorption_percent": 5.8}, "ground_state": {"method": "r²SCAN", "program": "dft", "energy_above_hull_meV_per_atom": 51, "magnetic_order": "ferrimagnetic"}, "notes_on_the_results": {"notes": ["Every transition is moved up by 1.76 eV, which makes the least direct gap 2.81 eV, as in HSE06. The band gap in HSE06 is 2.46 eV, and without a phonon or the flip of a spin nothing is absorbed between the two.", "The transition across r²SCAN's least direct gap, at K, is forbidden or nearly so: its Kane energy 2|p|²/m is under 0.01 eV. No transition at that point up to 3.0 eV higher has a mean Kane energy of 1 eV. But absorption is strong just above that gap, so the transition across the least direct gap doesn't describe the edge.", "Up to 10 eV, the mean ε₂, smoothed by 0.1 eV, has 8 peaks, of which the lowest in energy and the most prominent are 2.6 at 3.0 eV, 4.2 at 4.7 eV, 4.7 at 6.3 eV and 5.1 at 8.0 eV.", "The mean index rises by 0.1684 from 656 to 486 nm, for an Abbe number of 7.7, which doesn't count, since with the flip of a spin the crystal could absorb some of that light across its band gap.", "Sunlight (AM1.5G) offers 6.7 mA/cm² above the band gap of 2.46 eV, of which a film 500 nm thick on a mirror, with no reflection at its front, absorbs 2.9 by direct transitions. With only the radiative loss of a perfect absorber with that gap, a film's efficiency would be 5.8%. That is as uncertain as the absorption near the edge.", "The shift exceeds the gap that it corrects, so the strength of the absorption near the edge is uncertain. Where that absorption is strong, the index is uncertain too, even at long wavelengths. In a magnet one shift for all transitions is crude, and those within an ion's own shell, which colour many such crystals, are missing. With Pu, spin–orbit coupling could lower the edge by anything from almost nothing to about 1.2 eV, and no value from this spectrum is corrected for that. If p, d or f levels of Pu form a band edge, spin–orbit coupling mixes them, which can brighten a weak or forbidden transition, though not one that parity forbids. r²SCAN misplaces the f levels of Pu, so the transitions from or to them are unreliable.", "The remaining notes are on the crystal's structure and ground state.", "The crystal's relaxation began in space group P-3m1 with 15 atoms in the primitive cell, and didn't keep that symmetry.", "The ground state's moments on plutonium are the spins alone, without the orbital moments that spin–orbit coupling brings. The real moments on plutonium, and their order, may be quite different, or they may vanish.", "Against the structure on which the magnetic orders were first compared, the lowest one's relaxation shifts atoms by up to 0.11 Å."]}, "run_times": {"this_property": ["HSE06 single point with band energies, 2 runs (15 atoms, 36 k-points, bands at 3 k-points, spin-polarised): 2.6 to 5.6 min each on 16 vCPUs (Intel Xeon).", "PBEsol+U single point, 2 runs (15 atoms, 18 k-points, spin-polarised): 15 to 23 s each on 4 vCPUs (Intel Xeon).", "PBEsol+U search for the lowest filling of the orbitals (15 atoms, 18 k-points, spin-polarised, light settings): 2.7 min on 4 vCPUs (Intel Xeon).", "r²SCAN single point with independent-particle optics, 2 runs (15 atoms, 144 k-points, spin-polarised): 2.5 min (1 k-point for the optics, 50 empty bands) and 35 min (79 empty bands, k·p interpolation between the k-points) on 4 vCPUs (Intel Xeon).", "Together these used 4.9 vCPU-hours."]}}